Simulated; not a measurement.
{"material": "I4₁md NbAs(001) on P6₄22 TaSi₂(0001)", "family": "joints between two conductors", "design": {"substrate": "TaSi2", "film": "NbAs", "fit": 1}, "method": "One abrupt interface between two stoichiometric slabs in vacuum, at 0 K, with the film strained to the substrate. Indices are on the axes of each space group's standard setting. Each crystal was relaxed beforehand in r²SCAN+rVV10 in VASP. The learned potential PET-MAD ranked its faces and endings, and with D3 chose the arrangement, and but for magnetic metals and some other magnets set the film's thinning and inner displacements and each slab's far face, which DFT holds as they are. On earlier builds of our DFT code (PAW, 480 eV, dipole correction), r²SCAN+rVV10 first relaxed up to 6 Å on each side of the interface, and the same atoms of each slab alone, for up to three pairs of endings. The reported pair is the one that then had the highest work of separation less the cost of its two cuts, which is the potential's less what the bare slabs gain in DFT. The (001) of NbAs is cut with its metal outermost. Wherever its bare slab's outer plane isn't yet wholly of As, the method starts that slab again with its outer bilayer slid and turned over, so that each Nb lies over an atom of As in the next bilayer, and each As over one of Nb. The film is then joined to the substrate again. PET-MAD, with D3, tries 48 placings of the two relaxed slabs as rigid bodies, and r²SCAN+rVV10 relaxes the best. That cell ends 1.03 J/m² above the first, so the first is reported. In the reported joined cell, NbAs's outer plane is still wholly of Nb. The other bare slab is the search's own, and may not be its lowest.", "check_against_measurements": {"summary": "The works were compared with published values for 30 pairs. The 6 pairs of solid elements, whose values rest on estimated surface energies, were 0.27 J/m² off (root mean square), but the 24 of a metal on a carbide, nitride or boride, mostly measured as liquid drops and then raised by 28% (the median by which the solid metals' calculated surface energies exceed their liquids' measured surface tensions), were 1.3 J/m² too high on average, and their differences hardly beat predicting none (1.15 against 1.26 J/m²). The work functions of 41 faces, nearly all of elements, were 0.31 eV off, and 0.11 eV too low on average. Works between other compounds, and the distance, are unchecked. About a fifth of the library was added after this comparison: most of its magnets, ordered alloys and semimetals, every crystal of over 24 atoms, and those with Pr, Nd or a noble gas.", "properties": {"work of separation": {"bar": "missed, with an error in a change of 1.18 J/m², against a bar of 0.45 and 1.44 for predicting no change", "least_change_taken_as_resolved": "1.45 J/m²"}, "contact potential": {"bar": "missed, with an error in a change of 0.41 eV, against a bar of 0.30 and 0.82 for predicting no change", "least_change_taken_as_resolved": "0.45 eV"}}}, "warnings": ["Nothing tests how far the two crystals would react in time, or whether this interface could be grown. Other faces, endings or oxygen contents can give very different values."], "caution": "Some of these results are doubtful; see the notes after them.", "substrate": {"formula": "TaSi2", "space_group": "P6_422", "lattice_lengths_A": [4.767, 4.767, 6.553], "face": "(0001)", "cells_in_the_ending": 1, "outer_planes_before_relaxing": "TaSi₂, TaSi₂ at 2.2 Å", "on_the_relaxed_bare_face": "each element's outermost atom lies at a depth of 0.0 Å for Si and 0.2 Å for Ta", "bare_work_function_eV": 4.28}, "film": {"formula": "NbAs", "space_group": "I4_1md", "lattice_lengths_A": [3.454, 3.454, 11.718], "face": "(001)", "cells_in_the_ending": 1, "outer_planes_before_relaxing": "Nb, As at 1.0 Å, Nb at 2.9 Å", "on_the_relaxed_bare_face": "each element's outermost atom lies at a depth of 0.0 Å for As and 1.0 Å for Nb", "note": "The lattice lengths are the unstrained crystal's, and the bare levels the strained film's.", "bare_work_function_eV": 4.47}, "fit": "5 cells of NbAs(001) on 3 of TaSi₂(0001), with [1-10] along [11-20], in 59.0 Å² and 94 atoms; the film is strained by +1.4% and −2.4% in the plane and +0.7% along its normal", "values": {"work_of_separation_J_per_m2": 2.82, "shortest_distance_across_A": 2.58, "contact_potential_eV": 0.19}, "standard_errors": {}, "definitions": {"work_of_separation_J_per_m2": "The energy to part the interface into two relaxed slabs, with the film still strained.", "shortest_distance_across_A": "The shortest distance between an atom of the substrate and one of the film.", "contact_potential_eV": "The film's work function less the substrate's, on the bare faces that join."}, "search": ["the learned potential PET-MAD, with D3's dispersion, relaxed 32 placings, and has a work of separation of 4.93 J/m² for this one, against its own bare slabs", "TaSi₂ ends, before relaxing and in one cell of its face, in TaSi₂, TaSi₂ at 2.2 Å", "NbAs ends, before relaxing and in one cell of its face, in Nb, As at 1.0 Å, Nb at 2.9 Å"], "other_endings": [], "bonding": "shortest distance across 2.58 Å (Nb–Si, the film's atom first); contacts within 1.17 times their covalent radii and 0.7 Å of both atoms' shortest: Nb–Si 16.9 per nm² at 2.58–2.80 Å, Nb–Ta 10.2 per nm² at 2.76–3.25 Å, As–Ta 3.4 per nm² at 3.33–3.35 Å", "structure": {"cell_A": [[4.767, 0.0, 0.0], [-2.384, 12.386, 0.0], [0.0, 0.0, 36.0]], "symbols": "Ta Si Si Ta Si Si Ta Si Si Ta Si Si Ta Si Si Ta Si Si Ta Si Si Ta Si Si Ta Si Si Ta Si Si Ta Si Si Ta Si Si Ta Si Si Ta Si Si Ta Si Si Ta Si Si Ta Si Si Ta Si Si As Nb As Nb As Nb As Nb As Nb As Nb As Nb As Nb As Nb As Nb As Nb As Nb As Nb As Nb As Nb As Nb As Nb As Nb As Nb As Nb", "substrate_atoms": 54, "positions_from_the_learned_potential_A": [[1.19, 2.06, 6.68], [3.54, 3.4, 6.57], [3.61, 0.73, 6.57], [2.38, 0.0, 8.77], [2.39, 2.82, 8.77], [-0.0, 1.31, 8.77], [3.58, 2.06, 10.94], [1.24, 3.47, 10.94], [1.14, 0.67, 10.94], [1.19, 2.07, 13.14], [3.52, 3.47, 13.14], [3.62, 0.67, 13.11], [-0.05, 12.39, 15.25], [2.35, 2.82, 15.34], [-0.04, 1.31, 15.31], [3.47, 2.0, 17.46], [1.09, 3.3, 17.59], [1.11, 0.56, 17.54], [-1.19, 6.19, 6.68], [1.16, 7.53, 6.57], [1.22, 4.86, 6.57], [-0.0, 4.13, 8.77], [0.0, 6.95, 8.77], [2.38, 5.44, 8.77], [1.19, 6.19, 10.94], [-1.14, 7.59, 10.94], [3.52, 4.79, 10.94], [-1.19, 6.18, 13.14], [1.14, 7.59, 13.11], [1.25, 4.79, 13.14], [-0.0, 4.13, 15.35], [0.04, 6.95, 15.3], [2.41, 5.44, 15.34], [1.29, 6.26, 17.46], [-1.12, 7.7, 17.53], [3.67, 4.97, 17.59], [1.19, 10.32, 6.68], [-1.23, 11.66, 6.57], [-1.16, 8.99, 6.57], [2.38, 8.26, 8.77], [2.39, 11.07, 8.77], [-0.0, 9.56, 8.77], [-1.19, 10.32, 10.94], [1.24, 11.72, 10.94], [1.14, 8.92, 10.94], [1.19, 10.32, 13.08], [-1.25, 11.73, 13.09], [-1.13, 8.91, 13.08], [2.43, 8.26, 15.25], [2.35, 11.08, 15.21], [0.03, 9.56, 15.21], [-1.19, 10.32, 17.3], [1.22, 11.65, 17.4], [1.15, 8.99, 17.39], [3.57, 0.43, 29.43], [1.19, 0.43, 28.49], [-0.01, 11.58, 26.49], [2.38, 1.67, 25.51], [1.2, 0.42, 23.55], [3.59, 0.43, 22.6], [2.34, 11.55, 20.6], [0.16, 1.72, 19.76], [3.57, 5.38, 29.43], [1.19, 5.38, 28.49], [2.38, 4.15, 26.49], [2.38, 6.63, 25.51], [1.17, 5.39, 23.57], [3.54, 5.38, 22.6], [-0.0, 4.14, 20.67], [-0.16, 6.57, 19.75], [1.18, 2.91, 29.43], [3.57, 2.91, 28.49], [-0.01, 1.67, 26.49], [-0.0, 4.15, 25.51], [3.59, 2.9, 23.57], [1.22, 2.91, 22.61], [2.53, 1.73, 20.67], [2.38, 4.14, 19.66], [-1.2, 10.34, 29.43], [1.19, 10.34, 28.49], [2.38, 9.1, 26.49], [2.38, 11.58, 25.51], [1.19, 10.34, 23.55], [-1.19, 10.34, 22.56], [0.03, 9.12, 20.6], [-0.05, 11.68, 19.66], [1.18, 7.86, 29.43], [-1.2, 7.86, 28.49], [-0.01, 6.62, 26.49], [-0.0, 9.1, 25.51], [-1.21, 7.87, 23.55], [1.17, 7.86, 22.59], [2.23, 6.56, 20.66], [2.44, 9.0, 19.65]], "relaxed_positions_A": [[1.19, 2.06, 6.68], [3.54, 3.4, 6.57], [3.61, 0.73, 6.57], [2.38, 0.0, 8.77], [2.39, 2.82, 8.77], [-0.0, 1.31, 8.77], [3.58, 2.06, 10.94], [1.24, 3.47, 10.94], [1.14, 0.67, 10.94], [1.18, 2.07, 13.15], [3.52, 3.47, 13.15], [3.62, 0.67, 13.12], [-0.05, 12.38, 15.28], [2.36, 2.82, 15.38], [-0.06, 1.3, 15.35], [3.44, 2.0, 17.52], [1.07, 3.31, 17.66], [1.09, 0.56, 17.57], [-1.19, 6.19, 6.68], [1.16, 7.53, 6.57], [1.22, 4.86, 6.57], [-0.0, 4.13, 8.77], [0.0, 6.95, 8.77], [2.38, 5.44, 8.77], [1.19, 6.19, 10.94], [-1.14, 7.59, 10.94], [3.52, 4.79, 10.94], [-1.18, 6.18, 13.15], [1.14, 7.59, 13.12], [1.25, 4.79, 13.15], [-0.0, 4.13, 15.38], [0.05, 6.96, 15.34], [2.41, 5.43, 15.37], [1.32, 6.25, 17.51], [-1.1, 7.7, 17.57], [3.7, 4.96, 17.66], [1.19, 10.32, 6.68], [-1.23, 11.66, 6.57], [-1.16, 8.99, 6.57], [2.38, 8.26, 8.77], [2.39, 11.07, 8.77], [-0.0, 9.56, 8.77], [-1.19, 10.32, 10.94], [1.24, 11.72, 10.94], [1.14, 8.92, 10.94], [1.19, 10.32, 13.09], [-1.25, 11.73, 13.1], [-1.13, 8.92, 13.1], [2.43, 8.26, 15.27], [2.35, 11.09, 15.25], [0.03, 9.55, 15.24], [-1.19, 10.32, 17.32], [1.19, 11.64, 17.45], [1.19, 8.99, 17.44], [3.58, 0.43, 29.55], [1.19, 0.43, 28.6], [0.0, 11.58, 26.61], [2.39, 1.67, 25.62], [1.22, 0.42, 23.65], [3.61, 0.43, 22.67], [2.35, 11.56, 20.65], [0.21, 1.75, 19.8], [3.58, 5.39, 29.55], [1.19, 5.39, 28.6], [2.39, 4.15, 26.61], [2.39, 6.63, 25.62], [1.17, 5.4, 23.67], [3.54, 5.39, 22.7], [0.0, 4.15, 20.76], [-0.19, 6.55, 19.79], [1.19, 2.91, 29.55], [3.58, 2.91, 28.6], [0.0, 1.67, 26.61], [0.0, 4.15, 25.62], [3.61, 2.9, 23.67], [1.24, 2.92, 22.7], [2.57, 1.74, 20.72], [2.38, 4.15, 19.72], [-1.19, 10.34, 29.55], [1.19, 10.34, 28.6], [2.39, 9.1, 26.61], [2.39, 11.58, 25.62], [1.2, 10.34, 23.65], [-1.19, 10.34, 22.63], [0.04, 9.13, 20.65], [-0.06, 11.67, 19.72], [1.19, 7.86, 29.55], [-1.19, 7.86, 28.6], [0.0, 6.63, 26.61], [0.0, 9.11, 25.62], [-1.21, 7.88, 23.65], [1.16, 7.87, 22.66], [2.21, 6.56, 20.72], [2.45, 9.02, 19.71]], "largest_force_eV_per_A": 0.032}, "notes_on_the_results": {"warnings": ["Alone, the slab of NbAs has rearranged, moving an atom of Nb by 2.1 Å. Its bare levels are that slab's, and the work is measured against it.", "The new slab is one more start, and not a search of the face's reconstructions, and the second joined cell is one more placing. A lower joined cell would have a higher work, and could have another line-up and dipole. The comparison with measurements had each search's own bare slabs and joined cell, so it doesn't test a work that is found this way."]}, "run_times": ["structure search with the learned potential PET-MAD and D3 (94 atoms): 169 s on 16 vCPUs (AMD EPYC).", "r²SCAN+rVV10 relaxation of a slab in our DFT code, 3 runs (40 to 94 atoms): 70 to 494 s each on 16 vCPUs (AMD EPYC, Intel Xeon).", "r²SCAN+rVV10 single point of a slab in our DFT code, 3 runs (40 to 94 atoms): 43 to 461 s each on 16 vCPUs (AMD EPYC, Intel Xeon).", "r²SCAN+rVV10 single point of a slab in our DFT code, 2 runs (94 atoms): 194 to 216 s each on 16 vCPUs (Intel Xeon).", "r²SCAN+rVV10 single point of a slab in our DFT code, 3 runs (40 to 54 atoms): 55 to 82 s each on 8 vCPUs (AMD EPYC).", "r²SCAN+rVV10 relaxation of a slab in our DFT code (40 atoms): 65 s on 8 vCPUs (AMD EPYC).", "search of a film's placings with the learned potential PET-MAD and D3 (94 atoms): 42 s on 16 vCPUs (Intel Xeon).", "r²SCAN+rVV10 relaxation of a slab in our DFT code (94 atoms): 232 s on 16 vCPUs (Intel Xeon)."]}